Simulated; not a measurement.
{"formula": "C6H8Cl4N4Pt", "space_group": "C2/c", "property": "spin–orbit splittings at the band edges", "method": {"name": "r²SCAN with spin–orbit coupling", "program": "dft", "known_error": "In our tests on 11 semiconductors with no atom heavier than tellurium, r²SCAN's split-off energies were typically 5% under the measured ones (in Carrier and Wei, arXiv:cond-mat/0403409), while its gaps are usually too narrow, and its spin splittings have had only one test against measurement (Sakano et al., arXiv:1205.3005)."}, "notes": ["The bands, and so the gap, were made self-consistent with spin–orbit coupling, with no atom moved.", "The crystal has an inversion, which with time reversal keeps every level twofold, so no band's spins are split.", "Coordinates of k are in the reciprocal axes of the conventional cell.", "The remaining notes are on the crystal's structure and ground state.", "In a crystal of molecules, the gap in r²SCAN+rVV10 was typically 35 to 45% narrower than by G₀W₀ in our tests."], "structure": {"cell": {"a": 7.646, "b": 11.761, "c": 12.958, "beta": 94.26}, "sites": [["Pt", "4e", 0, 0.1315, 0.25], ["C", "8f", 0.0027, 0.2589, 0.4551], ["C", "8f", 0.0805, 0.3509, 0.5032], ["C", "8f", 0.1678, 0.3403, 0.3447], ["N", "8f", 0.0596, 0.2535, 0.3568], ["N", "8f", 0.1814, 0.4, 0.4324], ["H", "8f", 0.0757, 0.3835, 0.5806], ["H", "8f", 0.0861, 0.1972, 0.0169], ["H", "8f", 0.2364, 0.3593, 0.2771], ["H", "8f", 0.2367, 0.0328, 0.5552], ["Cl", "8f", 0.0726, 0.0109, 0.871], ["Cl", "8f", 0.2108, 0.6338, 0.2945]], "relaxed_in": "r²SCAN+rVV10", "starting_structure": "a measured one from the Crystallography Open Database"}, "values": {"r²SCAN_gap_without_the_coupling_eV": 2.38, "r²SCAN_gap_with_the_coupling_eV": 2.42, "valence_top_at": "near k = (0.31, 0.61, −0.23)", "conduction_bottom_at": "zone-boundary point k = (0, 1, 0)", "valence_spin_splitting_meV": 0, "valence_spin_splitting_coefficient_α_eV_Å": 0, "conduction_spin_splitting_meV": 0, "conduction_spin_splitting_coefficient_α_eV_Å": 0}, "ground_state": {"method": "r²SCAN+rVV10", "program": "dft", "energy_above_hull_meV_per_atom": 187, "magnetic_order": "none"}, "notes_on_the_results": {"notes": ["Without the coupling, neither edge is a threefold level that lies clear of the other bands, so no split-off energy is given."]}, "run_times": {"this_property": ["r²SCAN single point (46 atoms, 18 k-points): 21 s on 4 vCPUs (Intel Xeon).", "r²SCAN single point (46 atoms, 75 k-points): 15 s on 16 vCPUs (AMD EPYC).", "r²SCAN single point with band energies, 2 runs (46 atoms, 18 k-points): 7 s (bands at 22 k-points) and 13 s (bands at 57 k-points) on 16 vCPUs (AMD EPYC).", "r²SCAN+SOC single point with band energies (46 atoms, 18 k-points, with a search for the band edges over many further k-points): 20 s on 16 vCPUs (AMD EPYC).", "Together these used 16 vCPU-minutes."]}}